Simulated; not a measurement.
{"formula": "TiPd2Zn2In", "space_group": "P-3m1", "property": "relaxed structure and formation energy", "method": {"name": "r²SCAN", "program": "dft", "known_error": "On alloys and other crystals with few anions or none in our tests, it missed measured formation enthalpies by 0.05 eV per atom and volumes by 1.5% on average. Its competing phases and elements may have used any of our builds. Put on one zero, their energies agreed within 0.13 meV per atom in nine of ten, but about one magnetic run in fifty ended in another state."}, "notes": ["A learned potential took the relaxation's first steps, and DFT finished it. No distortion of lower symmetry was looked for, except any that an order of spins or orbitals brings, so the crystal may be unstable against one.", "The hull is built from a list of measured and predicted phases of these elements, in the same method. Most of those were relaxed by a learned potential and then loosely by DFT, which in a few left the potential's cell as it was.", "In our tests the cohesive energies of 22 transition metals missed by 0.4 eV per atom on average, and a compound carries its elements' errors in proportion.", "The states at the Fermi level are averaged over about 0.1 eV.", "Our list of phases has no other structure of this formula, so none was compared."], "caution": "Some of these results are doubtful; see the notes after them.", "structure": {"cell": {"a": 4.394, "c": 5.685}, "sites": [["Ti", "1a", 0, 0, 0], ["Pd", "2d", "1/3", "2/3", 0.2614], ["Zn", "2d", "1/3", "2/3", 0.7936], ["In", "1b", 0, 0, 0.5]], "relaxed_in": "r²SCAN", "before_relaxation": {"source": "a calculated one from the Alexandria database", "space_group": "P-3m1", "cell": {"a": 4.435, "c": 5.737}, "sites": [["Ti", "1a", 0, 0, 0], ["Pd", "2d", "1/3", "2/3", 0.2645], ["Zn", "2d", "1/3", "2/3", 0.7962], ["In", "1b", 0, 0, 0.5]]}}, "values": {"formation_energy_eV_per_atom": -0.432, "energy_above_hull_meV_per_atom": 79, "cohesive_energy_eV_per_atom": 3.47, "band_gap_eV": 0.0, "states_at_fermi_level_per_eV_per_atom": 0.68, "unenhanced_sommerfeld_coefficient_mJ_per_K2_per_mol_of_atoms": 1.61, "density_g_per_cm3": 8.84, "volume_Å3_per_atom": 15.85, "magnetic_order": "antiferromagnetic", "kind_of_order_is_decided_in_this_method": false, "net_moment_μB_per_formula_unit": 0.0, "dimensions_of_bonding": 3, "is_polar": false, "nearest_neighbours_Å": {"Pd–Zn": 2.56, "Ti–Zn": 2.8, "Ti–In": 2.84}, "neighbours": {"Ti": "6 Zn at 2.80 Å, 2 In at 2.84 Å and 6 Pd at 2.94 Å", "Pd": "5 Zn (3 at 2.56, 1 at 2.66 and 1 at 3.03 Å), 3 In at 2.88 Å and 3 Ti at 2.94 Å", "Zn": "5 Pd (3 at 2.56, 1 at 2.66 and 1 at 3.03 Å), 3 Ti at 2.80 Å and 3 In at 3.04 Å", "In": "2 Ti at 2.84 Å, 6 Pd at 2.88 Å and 6 Zn at 3.04 Å"}, "shortest_distances_of_other_pairs_Å": {"Zn–Zn": 3.46, "Pd–Pd": 3.71}, "lowest_mixture_of_other_formulas": [{"formula": "TiPd2Zn", "space_group": "I4/mmm", "share_of_atoms": 0.296, "formation_energy_eV_per_atom": -0.634, "structure_is_from": "Alexandria"}, {"formula": "Pd2In3", "space_group": "P-3m1", "share_of_atoms": 0.278, "formation_energy_eV_per_atom": -0.556, "structure_is_from": "the Materials Project"}, {"formula": "TiZn2", "space_group": "P6_3/mmc", "share_of_atoms": 0.278, "formation_energy_eV_per_atom": -0.29, "structure_is_from": "the Materials Project"}, {"formula": "PdZn", "space_group": "P4/mmm", "share_of_atoms": 0.148, "formation_energy_eV_per_atom": -0.596, "structure_is_from": "the Materials Project"}], "energy_above_that_mixture_meV_per_atom": 79}, "notes_on_the_results": {"notes": ["The formation energy is relative to ω-Ti (lower in r²SCAN than its usual form), fcc Pd (ferromagnetic in r²SCAN, unlike the real metal; the moments lower that metal by about 10 meV per Pd atom), hcp Zn and tetragonal In.", "The magnetic order is undecided, since the lowest states are too close to rank with confidence. Only some starts reach its moments, and DFT often gives such a metal moments that the real one lacks, so this one's may not be real."]}, "run_times": {"relaxation_and_ground_state": ["The learned potential PET-MAD, first guess at the structure, which DFT may not use (6 atoms): 17 s on 4 vCPUs (AMD EPYC).", "r²SCAN single point, 7 runs: from 6 s (6 atoms, 384 k-points, light settings) to 19 s (12 atoms, 192 k-points, spin-polarised, light settings) on 4 vCPUs (AMD EPYC), summing to 85 s.", "r²SCAN single point, 3 runs (12 atoms, spin-polarised): from 13 s (192 k-points, light settings) to 25 s (486 k-points) on 16 vCPUs (AMD EPYC), summing to 55 s.", "r²SCAN relaxation (6 atoms, 525 k-points, 6 steps): 18 s on 4 vCPUs (AMD EPYC).", "r²SCAN single point with band energies (12 atoms, 486 k-points, bands at 324 k-points, spin-polarised): 54 s on 16 vCPUs (AMD EPYC).", "Together these used 37 vCPU-minutes."]}}